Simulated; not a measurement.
{"subject": "Segregation of O as an interstitial to the coincidence interface of Al3Sc(111) with Ti(0001)", "series": ["Guests as interstitials at the coincidence interface of Al3Sc(111) with Ti(0001), in which the guest changes", "O as an interstitial at the interfaces of Al3Sc (L12), in which the other material or the faces that meet changes"], "method": "Plane-wave PAW r²SCAN, at a cutoff of 540 eV, with no spin–orbit coupling, zero-point energy or entropy. The periodic cell has 120 sites and one guest for every 0.87 nm² of the interface, 10.0 Å from its images. Its size is fixed, and its second interface, whose atoms are held, is 14.2 Å away across the Al3Sc. The learned potential PET-MAD proposed forms at the interface from 57 starts. r²SCAN relaxed 6 of those forms, mostly the likeliest to be lowest. The perfect crystal, in a cell of 108 sites, was searched likewise. Throughout, the perfect crystal included, the guest is an added atom. It may prefer another sort of site, which isn't compared here. A guest beside a vacancy wasn't tried, and a large one may lie lower there. Nor was it tried on the sites of the Ti or inside that, where it may lie lower. Relaxations ran to 0.015 eV/Å, looser than the program's default, on 4 k-points with a Gaussian smearing of 0.25 eV. Each energy is a single point on 27 k-points, at a smearing of 0.15 eV, with a search for lower electronic states, extrapolated to no smearing. In those the program solves a few k-points and interpolates to the rest, which isn't its default, and the search's trials take a coarser mesh. The other cells' meshes are about as dense. The other methods are such single points on r²SCAN's lowest structures, scaled to their own volume of Al3Sc: PBEsol (510 eV, lengths × 0.9961) and RPBE (510 eV, lengths × 1.0128). Neighbours are an element's atoms up to 1.25 times as far as its nearest. A Bader charge is left out where the program warned that the basins are ill-defined. A segregation energy is a form's energy less that of the guest's lowest form in the perfect crystal, so a negative one means that the interface binds it. Whether the guest would dissolve or precipitate isn't tested.", "known_errors": "In our tests on 6 cases at interfaces, twice the area moved the lowest segregation energy by 0.04 eV on average (8% of the mean size, and at most 0.11 eV), and the change in the work of separation by 0.07 eV on average (8% of the mean size, and at most 0.18 eV). Harder searches on other potentials found a form over 0.05 eV lower, in the bulk or at the interface, in none of 20 random cases, and on the faces in 4 of 20. None of those tests had a compound wire or SiO2. An added guest in a conducting compound has many forms. ", "lab_check": "Too few measurements could be compared to pass or fail our segregation energies at interfaces. Against the only one, a loosely measured enthalpy at Al's interface with Al₂O₃, r²SCAN bound the guest too weakly, by 57% of the measured size.", "clean_interface": {"method": "r²SCAN", "surface_cells_of_wire_and_partner": [1, 4], "angle_between_their_shortest_lattice_vectors_deg": 0.0, "wire_strain_percent": 0, "partner_principal_strains_percent": [-1.6, -1.6], "wire_thickness_A": 14.2, "partner_thickness_A": 9.5, "wire_atoms_in_a_full_layer": 12, "wire_atoms_added_at_the_interface": 0, "wires_outer_layers": [{"atoms": 12, "spacing_from_the_partners_first_layer_A": 2.37}], "pairs_across_the_interface": {"Al-Ti": {"shortest_A": 2.79, "within_3.37_A": {"pairs_per_nm2": 31.1, "mean_A": 2.86}}, "Sc-Ti": {"shortest_A": 3.02, "within_3.96_A": {"pairs_per_nm2": 10.4, "mean_A": 3.02}}}, "work_of_separation_J_m2": 3.39, "work_of_parting_one_layer_within_the_wire_J_m2": 2.6, "found_by": "learned potentials' searches over translations and the number of the wire's formula units, with the lowest forms relaxed in r²SCAN. The orientation and termination were chosen, and the interface was kept sharp."}, "in_the_perfect_crystal": [{"form": "interstitial", "r²SCAN": {"nearest_site_of_the_clean_cell_A": 1.7, "guest_to_neighbours_A": {"Al": [1.82, 1.82, 1.82], "Sc": [2.12]}, "guest_Voronoi_volume_A3": 10.5, "largest_move_of_the_host_A": 0.13, "guest_Bader_charge_e": -1.87}}, {"form": "interstitial", "r²SCAN": {"nearest_site_of_the_clean_cell_A": 1.53, "guest_to_neighbours_A": {"Al": [1.76, 1.76], "Sc": [2.21, 2.21]}, "guest_Voronoi_volume_A3": 10.5, "largest_move_of_the_host_A": 0.24, "guest_Bader_charge_e": -1.8, "above_the_lowest_eV": 0.36}}], "at_the_interface": [{"form": "interstitial, 0.5 Å from the plane, towards the Ti", "such_places_per_nm2": 3.46, "r²SCAN": {"nearest_site_of_the_clean_cell_A": 1.75, "guest_to_neighbours_A": {"Ti": [1.9, 1.9, 1.9], "Sc": [1.92]}, "guest_Voronoi_volume_A3": 10.8, "largest_move_of_the_host_A": 0.17, "segregation_energy_eV": -1.56}}, {"form": "interstitial, 1.6 Å from the plane, towards the Ti", "such_places_per_nm2": 3.46, "r²SCAN": {"nearest_site_of_the_clean_cell_A": 1.69, "guest_to_neighbours_A": {"Ti": [1.86, 1.86, 1.86, 1.97]}, "guest_Voronoi_volume_A3": 10.5, "largest_move_of_the_host_A": 0.17, "segregation_energy_eV": -1.2}}, {"form": "interstitial, 1.6 Å from the plane, towards the Ti", "such_places_per_nm2": 10.37, "r²SCAN": {"nearest_site_of_the_clean_cell_A": 1.72, "guest_to_neighbours_A": {"Ti": [1.86, 1.86, 1.87, 1.89]}, "guest_Voronoi_volume_A3": 10.4, "largest_move_of_the_host_A": 0.14, "segregation_energy_eV": -1.14}}, {"form": "interstitial, on the plane", "such_places_per_nm2": 10.37, "r²SCAN": {"nearest_site_of_the_clean_cell_A": 1.99, "guest_to_neighbours_A": {"Al": [2.05, 2.05], "Ti": [2.09, 2.11, 2.11], "Sc": [2.13]}, "guest_Voronoi_volume_A3": 9.1, "largest_move_of_the_host_A": 0.11, "segregation_energy_eV": -1.07}}, {"form": "interstitial, 0.3 Å from the plane, towards the Ti", "such_places_per_nm2": 10.37, "r²SCAN": {"nearest_site_of_the_clean_cell_A": 1.47, "guest_to_neighbours_A": {"Al": [1.79], "Ti": [1.91, 1.97, 2.0]}, "guest_Voronoi_volume_A3": 10.6, "largest_move_of_the_host_A": 0.33, "segregation_energy_eV": -0.65}}], "lowest_form": {"segregation_energy_eV": {"r²SCAN": -1.56, "PBEsol": -1.61, "RPBE": -1.41}, "agreement": "The methods agree on the sign. In r²SCAN, PBEsol and RPBE the interface binds the guest. They span 0.20 eV, or 12% of the largest."}, "cohesion": {"method": "The cell is parted between its two materials by 13 Å of vacuum, with a dipole correction, and relaxed. The change in the work of separation is the guest's energy on the faces less that in its lowest form at the interface (Rice and Wang's measure), so a positive one strengthens it and a negative one embrittles it. This is ideal brittle parting, with no plasticity, and it matters only as far as the guest gathers there. r²SCAN relaxed 5 of the potential's forms on the faces. The two materials stay joined at the cell's second interface.", "lab_check": "This sort missed its lab check, of the sign of a guest's effect on adhesion. With the guest in the lowest form that counted on either face, r²SCAN (in some cases r²SCAN+rVV10) had the right sign in 12 of 13 cases where it lowers a measured adhesion, and in 6 of 11 where it raises one (3 of 11 before we found values on oxides' faces unsound, and stopped counting them). With the guest kept on the wire's face those were 9 of 13 and 9 of 11. Most of the measurements are loose, and a bare face can be far more reactive than a real one.", "doubts": ["Some of these results are doubtful; see the notes after them."], "with_the_guest_on_the_face_of_the_wire": {"form": "added, 0.8 Å beyond the outermost plane of the face of Al3Sc", "r²SCAN": {"guest_to_neighbours_A": {"Al": [1.82, 1.82], "Sc": [2.03]}, "largest_move_of_the_host_A": 0.16, "guest_Bader_charge_e": -1.71, "change_in_work_function_eV": -0.04, "segregation_energy_eV": -1.66}, "change_in_work_of_separation_eV_per_guest": {"r²SCAN": -0.1, "PBEsol": 0.02, "RPBE": -0.17}, "at_this_coverage": {"r²SCAN": {"J_m2": -0.02, "percent_of_the_clean_work": -0.5}}, "agreement": "In r²SCAN and RPBE it lowers the work of this parting, which isn't the easiest. In PBEsol the value is within 0.05 eV of zero. They span 0.19 eV, or 112% of the largest."}, "with_the_guest_on_the_face_of_the_other_material": {"form": "added, 1.1 Å beyond the outermost plane of the face of Ti", "r²SCAN": {"guest_to_neighbours_A": {"Ti": [1.92, 1.92, 1.92]}, "largest_move_of_the_host_A": 0.13, "change_in_work_function_eV": 0.04, "segregation_energy_eV": -2.9}, "change_in_work_of_separation_eV_per_guest": {"r²SCAN": -1.34, "PBEsol": -1.48, "RPBE": -1.53}, "at_this_coverage": {"r²SCAN": {"J_m2": -0.25, "percent_of_the_clean_work": -7.3}}, "agreement": "The methods agree on the sign. In r²SCAN, PBEsol and RPBE it lowers the work of separation of the interface. They span 0.19 eV, or 12% of the largest."}, "notes_on_the_results": {"doubts": ["In r²SCAN, PBEsol and RPBE, on the faces, the cell without the guest is magnetic, and the guest can change its moments.", "The clean Al3Sc parts more easily within itself, so this isn't where the joint would break, and its own atoms may also gain by staying on the other face."]}}, "structure": {"about": "The lowest form at the interface, relaxed in r²SCAN, in Å, from the guest outwards. The interface is normal to z.", "cell": [[8.669, 5.005, 0.0], [-8.669, 5.005, 0.0], [-2.89, 1.668, 23.633]], "atoms": "O 0.00 0.00 0.00; Ti 1.48 -0.86 0.82; Ti -1.49 -0.86 0.82; Ti 0.00 1.72 0.81; Sc 0.00 0.00 -1.92; Al -1.49 -2.49 -1.65; Al 1.49 -2.49 -1.65; Al -2.91 -0.04 -1.65; Al 2.91 -0.04 -1.65; Al 1.41 2.54 -1.65; Al -1.42 2.54 -1.65; Ti 2.96 1.71 0.59; Ti 0.00 -3.42 0.59; Ti -2.96 1.71 0.59; Ti 0.00 -1.71 3.02; Ti 1.48 0.86 3.02; Ti -1.48 0.86 3.02; Al 1.49 -0.86 -4.11; Al -1.49 -0.86 -4.11; Al 0.00 1.72 -4.11; Ti 4.34 -0.83 0.74; Ti -4.34 -0.83 0.74; Ti -1.45 4.17 0.74; Ti 2.92 -1.69 3.10; Ti -2.93 -1.69 3.10; Ti 0.00 3.38 3.10; Al 4.28 -2.47 -1.65; Al -4.28 -2.47 -1.65; Sc 0.00 -3.33 -4.08; Sc 2.89 1.67 -4.08; Sc -2.89 1.67 -4.08; Ti 4.31 0.83 2.99; Ti -1.44 -4.15 2.99; Ti 2.88 3.32 2.99; Ti -2.88 3.32 2.99; Ti -4.32 0.83 2.99; Ti 0.00 1.70 5.45; Ti 1.47 -0.85 5.45; Ti -1.47 -0.85 5.45; Al 2.89 -3.32 -4.06; Al -2.89 -3.32 -4.06; Al 4.32 -0.84 -4.06; Al -4.32 -0.84 -4.06; Al 1.43 4.17 -4.06; Sc -5.78 0.00 -1.78; Sc 5.78 0.00 -1.78; Ti -5.78 1.66 0.74; Ti 5.78 1.67 0.74; Ti 2.89 1.67 5.36; Ti -2.90 1.67 5.36; Ti 0.00 -3.34 5.36; Al 1.45 0.84 -6.45; Al 0.00 -1.67 -6.45; Al -1.45 0.84 -6.45; Ti 1.42 4.16 5.46; Ti 4.31 -0.85 5.46; Ti -1.42 4.16 5.46; Ti -2.89 -3.31 5.46; Ti -4.31 -0.85 5.46; Sc 2.90 -1.67 -6.44; Sc -2.90 -1.67 -6.44; Sc 0.00 3.35 -6.44; Ti -7.22 -0.83 0.74; Al 4.33 0.84 -6.44; Al 1.44 -4.17 -6.44; Al 2.89 3.33 -6.44; Al -1.44 -4.17 -6.44; Al -4.33 0.84 -6.44; Ti 1.45 0.84 7.67; Ti 0.00 -1.68 7.67; Ti -1.46 0.84 7.67; Ti -7.23 0.85 2.99; Ti -5.78 1.70 5.46; Al 7.24 -0.84 -4.06; Ti 2.89 -1.67 7.88; Ti 0.00 3.34 7.88; Ti -2.89 -1.67 7.88; Al 5.78 -1.67 -6.44; Sc 0.00 0.00 -8.82; Al 8.67 -0.06 -1.65; Ti 4.32 0.84 7.67; Ti 2.89 3.32 7.67; Ti -1.44 -4.16 7.67; Ti -2.89 3.32 7.67; Ti -4.33 0.84 7.67; Al 2.89 0.00 -8.80; Al 1.44 -2.50 -8.80; Al 1.45 2.50 -8.80; Al -1.45 2.50 -8.80; Al -1.44 -2.50 -8.80; Al -2.89 0.00 -8.80; Al 4.33 2.50 -8.80; Al 0.00 -5.00 -8.80; Al 4.34 -2.51 -8.80; Sc 0.00 0.00 10.18; Al 2.89 0.05 10.06; Al 1.40 -2.53 10.06; Al 1.49 2.48 10.06; Al -1.40 -2.53 10.06; Al -1.49 2.48 10.06; Al -2.89 0.05 10.06; Sc 5.78 0.00 -8.82; Sc -5.78 0.00 -8.82; Ti -7.24 0.84 7.67; Al 4.28 2.48 10.06; Al -4.29 2.48 10.06; Al 1.42 -0.82 -11.18; Al -1.43 -0.82 -11.18; Al 0.00 1.65 -11.18; Sc 2.89 1.67 -11.15; Sc 0.00 -3.34 -11.15; Sc -2.89 1.67 -11.15; Sc 5.78 0.00 10.18; Sc -5.78 0.00 10.18; Al 4.35 -0.82 -11.18; Al 2.89 -3.36 -11.18; Al -4.36 -0.82 -11.18; Al 5.78 1.65 -11.18; Al -8.67 0.05 10.06; Al 7.20 -0.82 -11.18; Al -7.21 -0.82 -11.18"}, "run_times": ["relaxations with the learned potential PET-MAD, which propose the guest's sites, 3 runs (108 to 120 atoms): 88 to 140 s each on 16 vCPUs (AMD EPYC, Intel Xeon).", "r²SCAN relaxation, 11 runs (108 to 121 atoms): 58 to 718 s each on 8 vCPUs (AMD EPYC).", "r²SCAN single point, with a search for lower electronic states, in the DFT code, 3 runs (108 to 109 atoms): 312 to 493 s each on 8 vCPUs (AMD EPYC).", "PBEsol stresses of the perfect crystal, for its lattice, in the DFT code (4 atoms): 5 s on 16 vCPUs (AMD EPYC).", "PBEsol single point, with a search for lower electronic states, in the DFT code, 2 runs (108 to 109 atoms): 144 to 146 s each on 8 vCPUs (AMD EPYC).", "RPBE stresses of the perfect crystal, for its lattice, in the DFT code (4 atoms): 5 s on 16 vCPUs (AMD EPYC).", "RPBE single point, with a search for lower electronic states, in the DFT code, 2 runs (108 to 109 atoms): 130 to 171 s each on 8 vCPUs (AMD EPYC).", "r²SCAN single point, with a search for lower electronic states, in the DFT code, 6 runs (120 to 121 atoms): 821 to 1,367 s each on 16 vCPUs (AMD EPYC).", "PBEsol single point, with a search for lower electronic states, in the DFT code (121 atoms): 209 s on 16 vCPUs (AMD EPYC).", "PBEsol single point, with a search for lower electronic states, in the DFT code, 4 runs (120 to 121 atoms): 19 to 66 s each on one H200.", "RPBE single point, with a search for lower electronic states, in the DFT code, 4 runs (120 to 121 atoms): 21 to 63 s each on one H200.", "RPBE single point, with a search for lower electronic states, in the DFT code (120 atoms): 502 s on 16 vCPUs (Intel Xeon).", "r²SCAN relaxation (120 atoms): 502 s on 16 vCPUs (AMD EPYC).", "r²SCAN relaxation, 6 runs (120 to 121 atoms): 20 to 30 s each on one H200.", "r²SCAN single point, with a search for lower electronic states, in the DFT code, 3 runs (120 to 121 atoms): 108 to 196 s each on one H200."]}